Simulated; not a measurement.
{"kind": "a ferroelectric domain wall in a random alloy", "material": "Zn₀.₇₅₀Mg₀.₂₅₀O", "phase": "wurtzite (P6₃mc), whose non-polar parent has flat hexagonal layers. That phase is assumed, and needn't be the stable one, nor switch in practice", "condition": "on its own relaxed lattice", "wall": "180° wall on (21-30), an IDB* with a kink every 2½ cells, whose step moves those kinks", "method": "Plane-wave PAW DFT at 0 K, with no applied field and no zero-point energy, in the DFT code, whose builds are named with the runs below. The main method is r²SCAN+rVV10, on whose forces the structures were relaxed. The periodic cell has 216 sites and two walls, and is 29 Å long. It holds one random arrangement (number 1), with the guests spread evenly over the planes, and its lattice is the single domain's, relaxed in the host's shape. The wall's energy is the mean of four walls, from two cells in which the domains have changed places, so that the alloy's local preference for either domain cancels. One wall was then put at four places, 1.1 Å apart, which climbing elastic bands join. The learned potential PET-MAD proposed starts and steps. It relaxed 6 shaken copies of each single domain, 11 of each place of the wall and several starting paths for each band, and DFT tried the lowest. A copy of a single domain in which a row had reversed wasn't counted, though in a rich alloy one can be lower. The values in r²SCAN, PBEsol, LDA and HSE06 are single points on the main method's structures, stretched as each one's lattice of the pure host is, which tend to agree better than separate relaxations would. In a rich alloy the pure host's stretch leaves the other methods under stress. The DFT code's energies are on a shifted 2×2×1 k-mesh, at a cutoff of 540 eV (510 in HSE06). Its search for lower electronic states was on for each of those points, which were closed shells, without spin. Each step reverses only two columns, so its barrier goes by the few cations in those, and no mean is given.", "numerical_checks": "One arrangement in a small cell is only a sample. Along one series of AlScN the wall's energy strayed from a smooth trend by up to about 20%. Barriers hold only for the cell that is named, since in AlN eight lone defects' effects on one changed by 100% of their mean size, on average, in a cell of twice the area.", "series": ["The 180° wall on (21-30), an IDB* with a kink every 2½ cells, whose step moves those kinks, in ZnO alloyed with Mg, in arrangement 1, changing the share of its Zn that is replaced", "The 180° wall on (21-30), an IDB* with a kink every 2½ cells, whose step moves those kinks, in ZnO with about 25% of its Zn replaced, in arrangement 1, changing the guests"], "lab_check": "No measured barrier or binding energy was found, nor any directly measured wall energy, so those are unchecked. The main method met five of six marks on walls' structure and gap, which were set beforehand. At GaN's (10-10) wall one domain's Ga layers lie 7.5 pm along c from the other's N layers, against a measured 8 ± 1 (7% less), and the wall expands by 4.7 pm, against 0 ± 4, which is the miss (1.7% of the planes' spacing; Labat et al., doi:10.1021/acsnano.5b03857). That plane is lower than (11-20), as is seen. The gap there is unchanged within 0.4%, where luminescence suggests a fall of 0.55% (arXiv:1607.04036). That met its mark only barely, so small changes of a gap shouldn't be trusted. In GaN with 31% Sc, the steps between facing columns are 2% larger for the metals, and 15% smaller for N, than those imaged in a film that its authors modelled at that share (arXiv:2312.08645).", "wall_energy_mJ_per_m2": {"r²SCAN+rVV10": 195, "r²SCAN": 178, "PBEsol": 173, "LDA": 198, "HSE06": 157}, "agreement": "The methods agree on the sign of the wall's energy, and span 21% of the largest value.", "frame": "The wall lies in the xy plane, with the domain A above it and B below, and a step moves it upwards, so that B grows. From the non-polar parent, A's cations are shifted against its anions towards +x, and B's towards −x, and at a 90° wall both towards +z as well. A row is a line of atoms along x.", "steps": [{"band": 1, "cations_in_the_rows_that_reverse": {"Zn": 3, "Mg": 1}, "barrier_upwards_and_downwards_eV": {"r²SCAN+rVV10": [0.436, 0.458], "r²SCAN": [0.432, 0.454], "PBEsol": [0.43, 0.448], "LDA": [0.472, 0.487], "HSE06": [0.429, 0.452]}}, {"band": 2, "cations_in_the_rows_that_reverse": {"Zn": 3, "Mg": 1}, "barrier_upwards_and_downwards_eV": {"r²SCAN+rVV10": [0.456, 0.435], "r²SCAN": [0.452, 0.431], "PBEsol": [0.445, 0.428], "LDA": [0.483, 0.471], "HSE06": [0.45, 0.434]}}, {"band": 3, "cations_in_the_rows_that_reverse": {"Zn": 3, "Mg": 1}, "barrier_upwards_and_downwards_eV": {"r²SCAN+rVV10": [0.437, 0.438], "r²SCAN": [0.436, 0.438], "PBEsol": [0.425, 0.428], "LDA": [0.466, 0.468], "HSE06": [0.445, 0.446]}}], "in_r²SCAN+rVV10": {"lattice_Å": {"a": 3.235, "c": 5.169}, "shift_between_the_domains_as_a_share_of_the_pure_host's": 0.975, "wall's_area_in_the_cell_Å2": 88.5, "pure_host's_wall_energy_mJ_per_m2": 209, "bonds_and_charges": {"about": "An ion's neighbours are the counter-ions within 1.27 times the mean of its three shortest bonds.", "in_a_single_domain": {"Zn": {"ions_by_number_of_neighbours": {"4": 81}, "shortest_mean_longest_bond_Å": [1.958, 1.97, 1.985], "least_and_most_Bader_charge": [1.27, 1.29]}, "O": {"least_and_most_Bader_charge": [-1.6, -1.29]}, "Mg": {"ions_by_number_of_neighbours": {"4": 27}, "shortest_mean_longest_bond_Å": [1.95, 1.959, 1.972], "least_and_most_Bader_charge": [1.73, 1.74]}}, "within_2.9_Å_of_the_walls": {"Zn": {"ions_by_number_of_neighbours": {"4": 36}, "shortest_mean_longest_bond_Å": [1.928, 1.969, 2.044], "least_and_most_Bader_charge": [1.27, 1.29]}, "O": {"least_and_most_Bader_charge": [-1.61, -1.29]}, "Mg": {"ions_by_number_of_neighbours": {"4": 12}, "shortest_mean_longest_bond_Å": [1.93, 1.957, 1.999], "least_and_most_Bader_charge": [1.73, 1.74]}}}}, "gap_on_the_k-mesh,_which_misses_Γ,_in_a_single_domain_and_with_the_walls_eV": {"r²SCAN+rVV10": [2.56, 2.57], "HSE06": [3.8, 3.8]}, "structure_in_r²SCAN+rVV10": {"about": "The atoms within 2.9 Å of the plane where the domains were joined, in Å.", "cell": [[10.338, 0.0, 0.0], [0.0, 8.559, 0.0], [-0.006, 3.058, 28.732]], "atoms": ["Zn -0.346 2.447 -2.852", "O 2.869 2.448 -2.878", "Mg 4.836 2.465 -2.859", "O 8.012 2.454 -2.863", "Zn 2.247 4.273 -2.504", "O 0.265 4.279 -2.509", "Zn 7.408 4.292 -2.497", "O 5.434 4.290 -2.501", "Zn -0.366 7.949 -1.790", "O 2.875 7.934 -1.804", "Mg 4.839 7.965 -1.786", "O 7.995 7.946 -1.794", "Zn 2.283 1.203 -1.498", "O 0.252 1.215 -1.463", "Zn 7.421 1.228 -1.472", "O 5.393 1.234 -1.468", "Zn -0.294 4.923 -0.755", "O 2.819 4.909 -0.750", "Zn 4.856 4.923 -0.746", "O 8.014 4.900 -0.748", "Mg 2.274 6.735 -0.390", "O 0.278 6.737 -0.398", "Zn 7.430 6.702 -0.388", "O 5.393 6.744 -0.377", "Zn 0.322 1.831 0.400", "O 2.358 1.813 0.381", "Mg 5.461 1.847 0.385", "O 7.456 1.826 0.402", "Zn 2.871 3.646 0.754", "O -0.252 3.649 0.746", "Zn 8.054 3.627 0.749", "O 4.906 3.661 0.752", "Zn 0.311 7.360 1.469", "O 2.343 7.330 1.469", "Zn 5.475 7.333 1.501", "O 7.502 7.344 1.460", "Zn 2.933 0.593 1.808", "O -0.288 0.624 1.808", "Mg 8.088 0.607 1.775", "O 4.913 0.618 1.801", "Zn 0.332 4.280 2.500", "O 2.310 4.284 2.509", "Zn 5.507 4.287 2.493", "O 7.484 4.278 2.502", "Mg 2.914 6.111 2.870", "O -0.254 6.121 2.865", "Zn 8.103 6.110 2.834", "O 4.875 6.105 2.879"]}, "run_times": ["r²SCAN+rVV10 relaxation of the unit cell, with starts or steps proposed by the learned potential PET-MAD, and its Berry phases (4 atoms): 22 s on 8 vCPUs (AMD EPYC).", "r²SCAN+rVV10 relaxations and elastic bands of a clean wall in the DFT code, with starts or steps proposed by the learned potential PET-MAD (108 atoms): 1,025 s on 8 vCPUs (AMD EPYC).", "r²SCAN+rVV10 single points, with a search for lower electronic states (108 atoms): 145 s on 8 vCPUs (AMD EPYC).", "r²SCAN+rVV10 relaxations of the alloy's two single domains, in the DFT code, with starts or steps proposed by the learned potential PET-MAD (216 atoms): 430 s on 16 vCPUs (Intel Xeon Platinum 8488C).", "r²SCAN+rVV10 relaxations of the alloy with the wall at one place, in the DFT code, with starts or steps proposed by the learned potential PET-MAD, 5 runs (216 atoms): 228 to 436 s each on 16 vCPUs (AMD EPYC, AMD EPYC 9755, Intel Xeon).", "r²SCAN+rVV10 elastic bands of one step of the wall, in the DFT code, with starts or steps proposed by the learned potential PET-MAD, 3 runs (216 atoms): 1,684 to 2,647 s each on 16 vCPUs (Intel Xeon, Intel Xeon 6975P-C, Intel Xeon Platinum 8488C).", "r²SCAN+rVV10 single points, with a search for lower electronic states (216 atoms): 1,531 s on 16 vCPUs (Intel Xeon).", "r²SCAN relaxation of the unit cell, with starts or steps proposed by the learned potential PET-MAD, and its Berry phases (4 atoms): 23 s on 8 vCPUs (AMD EPYC).", "r²SCAN single points, with a search for lower electronic states (216 atoms): 506 s on 16 vCPUs (AMD EPYC).", "PBEsol relaxation of the unit cell, with starts or steps proposed by the learned potential PET-MAD, and its Berry phases (4 atoms): 19 s on 8 vCPUs (AMD EPYC).", "PBEsol single points, with a search for lower electronic states (216 atoms): 868 s on 16 vCPUs (AMD EPYC 9755).", "LDA relaxation of the unit cell, with starts or steps proposed by the learned potential PET-MAD, and its Berry phases (4 atoms): 22 s on 8 vCPUs (AMD EPYC).", "LDA single points, with a search for lower electronic states (216 atoms): 1,335 s on 16 vCPUs (Intel Xeon).", "HSE06 relaxation of the unit cell, with starts or steps proposed by the learned potential PET-MAD (4 atoms): 25 s on 8 vCPUs (AMD EPYC).", "HSE06 single points, with a search for lower electronic states (216 atoms): 8,548 s on 32 vCPUs (Intel Xeon)."]}